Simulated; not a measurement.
{"formula": "Y2CoGaC", "space_group": "P4/mmm", "property": "altermagnetism and spin splitting", "method": {"name": "r²SCAN", "program": "dft", "known_error": "Its classing of a given order agreed with a second analysis for all 137 antiferromagnets in our tests, so it is as sure as the calculated order and structure."}, "notes": ["In the calculated order, spins are opposed in all of the Co–Co pairs at 3.65 Å and in none at 5.01 Å. The real crystal's pattern can be another.", "The remaining notes are on the crystal's structure and ground state.", "r²SCAN puts the magnetic metals Cr, Fe and Co too low in energy beside many of their compounds, so one that has been made can seem unstable, most of all where that element is among its competing phases.", "r²SCAN can give a metal moments that are too large, or that the real one lacks, and can choose the wrong order."], "values": {"is_altermagnet": false, "largest_spin_moment_within_a_sphere_μB": 1.45}, "structure": {"cell": {"a": 5.011, "c": 3.652}, "sites": [["Y", "2e", 0, 0.5, 0.5], ["Co", "1a", 0, 0, 0], ["Ga", "1c", 0.5, 0.5, 0], ["C", "1b", 0, 0, 0.5]], "relaxed_in": "r²SCAN", "starting_structure": "a calculated one from the Alexandria database"}, "ground_state": {"method": "r²SCAN", "program": "dft", "energy_above_hull_meV_per_atom": 60, "magnetic_order": "antiferromagnetic"}, "notes_on_the_results": {"notes": ["It isn't an altermagnet, since a translation takes one spin's atoms to the other's, which makes the two spins' bands the same at every k-point. None of the orders that were searched is one."]}}